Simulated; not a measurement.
{"formula": "CaTi(BO3)2", "space_group": "R-3", "property": "electronic permittivity and Born charges", "method": {"name": "HSE06 perturbation theory, with the ions held, on the structure from r²SCAN", "program": "dft", "known_error": "In our tests of HSE06 on 19 crystals without moments, the electronic permittivity was typically 2% from the measured one, and at worst 35% too low."}, "notes": ["The indices and the reflectance, at normal incidence, hold well below the gap and above the vibrations, and the polarisability is by Clausius and Mossotti's relation. A single permittivity is a mean over directions, and the single index and the reflectance follow from the mean electronic permittivity. The principal indices are listed lowest first, and the birefringence is their spread.", "Tensors have x along a and y in the plane of a and b, and a Born tensor is that of the atom at its site's listed position, with a row for each direction of the field.", "The structure's stability wasn't tested in HSE06.", "The remaining notes are on the crystal's structure and ground state.", "In a wide-gap oxide of Ti, V, Nb, Ta, Mo or W, the gap in r²SCAN is typically 0 to 15% below the measured edge of absorption, by our tests."], "values": {"electronic_permittivity": 3.54, "refractive_index": 1.88, "principal_refractive_indices": [1.753, 1.943, 1.943], "birefringence": 0.19, "reflectance_below_the_gap": 0.094, "electronic_polarisability_Å3_per_formula_unit": 11.4, "electronic_permittivity_tensor": [[3.78, 0, 0], [0, 3.78, 0], [0, 0, 3.07]], "born_charges_e": [{"site": "Ca", "mean": 2.62, "tensor": [[2.42, -0.1, 0], [0.1, 2.42, 0], [0, 0, 3.01]]}, {"site": "Ti", "mean": 5.29, "tensor": [[5.76, -0.62, 0], [0.62, 5.76, 0], [0, 0, 4.34]]}, {"site": "B", "mean": 2.54, "tensor": [[3.41, 0.55, 0], [-0.55, 3.41, 0], [0, 0, 0.79]]}, {"site": "O", "mean": -2.16, "tensor": [[-2.88, -0.83, -0.86], [-0.7, -2.12, -0.09], [-0.6, 0.07, -1.49]]}]}, "structure": {"cell": {"a": 4.816, "c": 15.602}, "sites": [["Ca", "3a", 0, 0, 0], ["Ti", "3b", 0, 0, 0.5], ["B", "6c", 0, 0, 0.2385], ["O", "18f", 0.0273, 0.4082, 0.9071]], "relaxed_in": "r²SCAN", "starting_structure": "a calculated one, made by putting other elements into a structure from the Materials Project or the Crystallography Open Database and relaxing it with the learned potential PET-OMat"}, "ground_state": {"method": "r²SCAN", "program": "dft", "energy_above_hull_meV_per_atom": 7, "magnetic_order": "none"}, "run_times": {"this_property": ["HSE06 single point (10 atoms, 25 k-points): 6 s on 16 vCPUs (AMD EPYC).", "HSE06 DFPT permittivity and Born charges with their ground state (10 atoms, 25 k-points, further k-points of its own for the field's response): 19 s on 16 vCPUs (AMD EPYC).", "Together these used 6.7 vCPU-minutes."]}}